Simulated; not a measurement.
{"formula": "GdScAu2Ge2", "space_group": "P3m1", "property": "relaxed structure and formation energy", "method": {"name": "r²SCAN", "program": "our DFT code", "known_error": "On alloys and other crystals with few anions or none in our tests, it missed measured formation enthalpies by 0.05 eV per atom and volumes by 1.5% on average. Its competing phases and elements may have used any of our builds. Put on one zero, their energies agreed within 0.13 meV per atom in nine of ten, but about one magnetic run in fifty ended in another state."}, "notes": ["A learned potential took the relaxation's first steps, and DFT finished it. No distortion of lower symmetry was looked for, except any that an order of spins or orbitals brings, so the crystal may be unstable against one.", "The values with spin–orbit coupling rest on a further run, with no atom moved and the spins started along c. All the others leave it out. In our tests on six compounds, our DFT code and VASP differed by 0.01 eV per atom on average in the coupling's effect on the formation energy.", "The hull is built from a list of measured and predicted phases of these elements, in the same method. Most of those were relaxed by a learned potential and then loosely by DFT, which in a few left the potential's cell as it was.", "In our tests the cohesive energies of 22 transition metals missed by 0.4 eV per atom on average, and a compound carries its elements' errors in proportion.", "The states at the Fermi level are averaged over about 0.1 eV.", "A label such as Au1 counts that element's sites, in the structure's order.", "Our list of phases has no other structure of this formula, so none was compared.", "r²SCAN can choose the wrong magnetic order in a metal."], "caution": "Some of these results are doubtful; see the notes after them.", "values": {"formation_energy_eV_per_atom": -0.833, "energy_above_hull_meV_per_atom": 2, "cohesive_energy_eV_per_atom": 4.61, "band_gap_eV": 0.0, "states_at_fermi_level_per_eV_per_atom": 0.15, "unenhanced_sommerfeld_coefficient_mJ_per_K2_per_mol_of_atoms": 0.35, "density_g_per_cm3": 10.27, "volume_Å3_per_atom": 19.99, "magnetic_order": "antiferromagnetic", "kind_of_order_is_decided_in_this_method": false, "net_moment_μB_per_formula_unit": 0.0, "formation_energy_with_spin_orbit_eV_per_atom": -0.856, "band_gap_with_spin_orbit_eV": 0.0, "states_at_fermi_level_with_spin_orbit_per_eV_per_atom": 0.15, "dimensions_of_bonding": 3, "is_polar": true, "nearest_neighbours_Å": {"Au–Ge": 2.57, "Sc–Au": 2.86, "Gd–Ge": 2.97}, "neighbours": {"Gd": "6 Ge (3 at 2.97 and 3 at 3.35 Å), 6 Au (3 at 3.06 and 3 at 3.39 Å) and 2 Sc at 3.59 and 3.63 Å", "Sc": "6 Au (3 at 2.86 and 3 at 3.17 Å), 6 Ge (3 at 2.90 and 3 at 3.24 Å) and 2 Gd at 3.59 and 3.63 Å", "Au1": "4 Ge (3 at 2.62 and 1 at 2.76 Å), 3 Sc at 2.86 Å and 3 Gd at 3.39 Å", "Au2": "4 Ge (3 at 2.57 and 1 at 3.28 Å), 3 Gd at 3.06 Å and 3 Sc at 3.17 Å", "Ge1": "4 Au (3 at 2.57 and 1 at 2.76 Å), 3 Sc at 2.90 Å and 3 Gd at 3.35 Å", "Ge2": "4 Au (3 at 2.62 and 1 at 3.28 Å), 3 Gd at 2.97 Å and 3 Sc at 3.24 Å"}, "lowest_mixture_of_other_formulas": [{"formula": "GdAuGe", "space_group": "P6_3mc", "share_of_atoms": 0.5, "formation_energy_eV_per_atom": -0.883, "structure_is_by_analogy": true}, {"formula": "ScAuGe", "space_group": "P6_3mc", "share_of_atoms": 0.5, "formation_energy_eV_per_atom": -0.786, "structure_is_from": "the Materials Project"}], "energy_above_that_mixture_meV_per_atom": 2}, "structure": {"cell": {"a": 4.38, "c": 7.22}, "sites": [["Gd", "1a", 0, 0, 0], ["Sc", "1a", 0, 0, 0.4975], ["Au", "1b", "1/3", "2/3", 0.312], ["Au", "1c", "2/3", "1/3", 0.7622], ["Ge", "1b", "1/3", "2/3", 0.6949], ["Ge", "1c", "2/3", "1/3", 0.2162]], "relaxed_in": "r²SCAN", "before_relaxation": {"source": "a calculated one from the Open Quantum Materials Database", "space_group": "P3m1", "cell": {"a": 4.432, "c": 7.159}, "sites": [["Gd", "1a", 0, 0, 0], ["Sc", "1a", 0, 0, 0.4986], ["Au", "1b", "1/3", "2/3", 0.3099], ["Au", "1c", "2/3", "1/3", 0.7771], ["Ge", "1b", "1/3", "2/3", 0.6954], ["Ge", "1c", "2/3", "1/3", 0.216]]}}, "notes_on_the_results": {"notes": ["The formation energy is relative to ferromagnetic hcp Gd, hcp Sc (ferromagnetic in r²SCAN, unlike the real metal; the moments lower that metal by about 40 meV per Sc atom), fcc Au and diamond Ge.", "The magnetic order is undecided, since the lowest states are too close to rank with confidence.", "It has no gap, as the valence and conduction bands overlap, by at least 0.25 eV.", "With spin–orbit coupling it has no gap, as the valence and conduction bands overlap by at least 0.21 eV. Without it there is none, as they overlap by at least 0.25 eV. The two overlaps come from different k-points, so a change in them needn't all be the coupling's."]}, "run_times": {"relaxation_and_ground_state": ["The learned potential PET-OMat, first guess at the structure, which DFT may not use (6 atoms): 10 s on 4 vCPUs (AMD EPYC).", "Our DFT code, r²SCAN single point, 7 runs (spin-polarised): from 15 s (6 atoms, 108 k-points) to 53 s (6 atoms, 972 k-points) on 4 vCPUs (Intel Xeon), summing to 3.5 min.", "Our DFT code, r²SCAN single point, 3 runs (12 atoms, spin-polarised): from 22 s (160 k-points, light settings) to 51 s (486 k-points) on 16 vCPUs (Intel Xeon), summing to 1.8 min.", "Our DFT code, r²SCAN relaxation (6 atoms, 375 k-points, spin-polarised, 6 steps): 15 s on 16 vCPUs (Intel Xeon).", "Our DFT code, r²SCAN single point with band energies, 3 runs (12 atoms, 486 k-points, spin-polarised): from 44 s (bands at 30 k-points) to 3.1 min (bands at 286 k-points) on 16 vCPUs (Intel Xeon), summing to 4.6 min.", "Our DFT code, r²SCAN single point with density of states (12 atoms, 105 k-points, 840-point k-mesh for the density of states, spin-polarised): 65 s on 16 vCPUs (Intel Xeon).", "Our DFT code, r²SCAN+SOC single point with density of states (12 atoms, 105 k-points, 840-point k-mesh for the density of states): 92 s on 16 vCPUs (Intel Xeon).", "Our DFT code, r²SCAN+SOC single point with band energies (12 atoms, 105 k-points, bands at 15 k-points): 74 s on 16 vCPUs (Intel Xeon).", "Together these used 3.0 vCPU-hours."]}}